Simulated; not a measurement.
{"formula": "KRh2In9", "space_group": "P6/mmm", "property": "orbital make-up of the electronic states", "method": {"name": "r²SCAN, with Löwdin's projections of the states", "program": "our DFT code", "known_error": "In our tests on 61 crystals, our DFT code and VASP agreed within 0.05 eV on a centre and 1 point on a share nine times in ten, but another choice of orbitals often changes a share by 10 to 60% of itself, and typically moves a centre by 0.1 eV, or by 0.3 for an early metal's d and 0.7 for a metal's p."}, "notes": ["Our DFT code projects the states on free atoms' orbitals, made orthogonal by Löwdin's method, and our own script averages over energy, so counts and shares are approximate.", "A shell's centre is the mean energy of the middle 80% of its filled states, over all its element's atoms, and its marks are the means around their 10% and 90% points. Its count includes its share of the bonds, so a formally empty shell has one too.", "Energies are from the Fermi level, and states are counted down to −12 eV, or −17 for K 3p, In 5s and In 5p. A shell may have gaps between its marks, so its centre is a mean and needn't be a level. Weight in a distant band can pull a mark far out, and the centre too.", "Densities of states are of both spins, and are converged to about 5%, except beside narrow peaks and in dips. Those at the Fermi level are averaged over about 0.1 eV, so beside a steep edge they take in its tail.", "The empty d shell of K isn't projected on, though those of Ca, Sr and Ba are. So the other atoms' figures take in part of that weight, and can read up to about a fifth higher than they would beside one of those three.", "The rest of the states lies in shells that aren't named, such as most elements' outer s, or in no orbital, as between the atoms. Most metals' empty p shells aren't projected on, so their neighbours' counts and shares take in part of that weight.", "These states are calculated without spin–orbit coupling, which would split In 5p."], "values": {"filled_shells": {"K 3p": {"electrons_per_atom": 6.0, "centre_eV": -15.31, "lower_mark_eV": -15.4, "upper_mark_eV": -15.2}, "Rh 4d": {"electrons_per_atom": 8.4, "centre_eV": -2.66, "lower_mark_eV": -4.2, "upper_mark_eV": -1.2}, "In 5s": {"electrons_per_atom": 1.1, "centre_eV": -5.5, "lower_mark_eV": -8.6, "upper_mark_eV": -2.1}, "In 5p": {"electrons_per_atom": 2.0, "centre_eV": -3.18, "lower_mark_eV": -7.5, "upper_mark_eV": -0.6}}, "states_at_the_fermi_level_per_eV_per_atom": 0.17, "mean_states_per_eV_per_atom_in_ranges_from_the_fermi_level": {"−1.5 to 0 eV": 0.48, "−0.3 to 0 eV": 0.22, "0 to 0.3 eV": 0.15, "0 to 1.5 eV": 0.31}, "shares_at_the_fermi_level_percent": {"In 5p": 67, "Rh 4d": 18, "In 5s": 11, "the rest": 4}, "states_at_the_fermi_level_per_eV_per_atom_of_its_element": {"Rh 4d": 0.18, "In 5s": 0.025, "In 5p": 0.15}}, "structure": {"cell": {"a": 8.946, "c": 4.254}, "sites": [["K", "1a", 0, 0, 0], ["Rh", "2c", "1/3", "2/3", 0], ["In", "3f", 0.5, 0, 0], ["In", "6m", 0.2073, 0.4146, 0.5]], "relaxed_in": "r²SCAN", "starting_structure": "a calculated one, made by putting other elements into a structure from the Materials Project or the Crystallography Open Database and relaxing it with the learned potential PET-OMat"}, "ground_state": {"method": "r²SCAN", "program": "our DFT code", "energy_above_hull_meV_per_atom": 0, "magnetic_order": "none"}, "notes_on_the_results": {"notes": ["Within 1.5 eV of the Fermi level the density of states, per eV and atom and averaged over about 0.1 eV, is highest (0.71) at −1.35 eV. Within 1.5 eV of the Fermi level it is lowest (0.15) at +0.20 eV."]}, "run_times": {"this_property": ["Our DFT code, r²SCAN single point with density of states (12 atoms, 200 k-points, 1,296-point k-mesh for the density of states): 13 s on 16 vCPUs (AMD EPYC)."]}}